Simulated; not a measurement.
{"formula": "Nb3SeI6Cl", "space_group": "P3m1", "property": "electric field gradients and quadrupole couplings", "method": {"name": "r²SCAN+rVV10", "program": "dft", "known_error": "In our tests on 74 crystals, 83 quadrupole couplings of various elements lay typically 10% from the measured ones, and within 25% four times in five, though small ones can be far off."}, "notes": ["The gradients are for atoms at rest. Vzz is the tensor's principal value of largest size. A coupling is the size of eQVzz/h, for the isotope's tabulated quadrupole moment Q (Stone, IAEA, INDC(NDS)-0833, 2021). A site's number counts its element's sites in the structure's order.", "Spin–orbit coupling is left out, which can move the gradients at and beside I. In our tests it moved some heavy elements' by next to nothing, and Bi's in Bi₂Se₃ by over half."], "caution": "Some of these results are doubtful; see the notes after them.", "values": {"sites": {"Nb": {"Vzz_1e21_V_per_m2": -6.95, "asymmetry": 0.02, "isotope": "93Nb", "quadrupole_coupling_size_MHz": 53.7, "highest_NQR_line_MHz": 8.96}, "Se": {"Vzz_1e21_V_per_m2": -3.01, "asymmetry": 0.0}, "I1": {"Vzz_1e21_V_per_m2": -26.7, "asymmetry": 0.94, "isotope": "127I", "quadrupole_coupling_size_MHz": 445, "highest_NQR_line_MHz": 119}, "I2": {"Vzz_1e21_V_per_m2": -17.8, "asymmetry": 0.55, "isotope": "127I", "quadrupole_coupling_size_MHz": 295, "highest_NQR_line_MHz": 84.2}, "Cl": {"Vzz_1e21_V_per_m2": -8.01, "asymmetry": 0.0, "Vzz_axis": "along c", "isotope": "35Cl", "quadrupole_coupling_size_MHz": 15.8, "highest_NQR_line_MHz": 7.91}}}, "structure": {"cell": {"a": 7.489, "c": 6.867}, "sites": [["Nb", "3d", 0.1335, 0.8665, 0], ["Se", "1a", 0, 0, 0.2675], ["I", "3d", 0.5023, 0.4977, 0.2319], ["I", "3d", 0.8299, 0.1701, 0.7286], ["Cl", "1b", "1/3", "2/3", 0.8334]], "relaxed_in": "r²SCAN+rVV10", "starting_structure": "a calculated one, made by putting other elements into a structure from the Materials Project or the Crystallography Open Database and relaxing it with the learned potential PET-OMat"}, "ground_state": {"method": "r²SCAN+rVV10", "program": "dft", "energy_above_hull_meV_per_atom": 40, "magnetic_order": "none"}, "notes_on_the_results": {"notes": ["By Löwdin's projections, Cl's p orbital along the axis of Vzz holds 1.91 electrons, and the two across it 1.79 each on average. These counts move charge from anions to cations, so they compare only between sites with like neighbours, and to about 0.03 electron. In our tests an imbalance of under 0.2 electron followed the gradient poorly.", "Where the asymmetry is near 1, Vzz's sign and axis say little.", "The remaining notes are on the crystal's structure and ground state.", "At its size, the gap in r²SCAN+rVV10 is typically 20 to 40% too narrow, by our tests, and can be under half the real one."]}, "run_times": {"this_property": ["r²SCAN+rVV10 single point with electric field gradients (11 atoms, 150 k-points): 70 s on 4 vCPUs (Intel Xeon).", "r²SCAN+rVV10 single point (11 atoms, 150 k-points): 94 s on 4 vCPUs (Intel Xeon).", "Together these used 11 vCPU-minutes."]}}